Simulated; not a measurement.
{"formula": "IrAsSe", "space_group": "Pca2_1", "property": "relaxed structure and formation energy", "method": {"name": "r²SCAN", "program": "our DFT code", "known_error": "On compounds other than oxides and halides in our tests, it missed measured formation enthalpies by 0.06 eV per atom and volumes by 1.6% on average. Its competing phases and elements may have used any of our builds. Put on one zero, their energies agreed within 0.13 meV per atom in nine of ten, but about one magnetic run in fifty ended in another state."}, "notes": ["A learned potential took the relaxation's first steps, and DFT finished it. No distortion of lower symmetry was looked for, except any that an order of spins or orbitals brings, so the crystal may be unstable against one.", "The values with spin–orbit coupling rest on a further run, with no atom moved. All the others leave it out. In our tests on six compounds, our DFT code and VASP differed by 0.01 eV per atom on average in the coupling's effect on the formation energy.", "The hull is built from a list of measured and predicted phases of these elements, in the same method. Most of those were relaxed by a learned potential and then loosely by DFT, which in a few left the potential's cell as it was.", "In our tests the cohesive energies of 22 transition metals missed by 0.4 eV per atom on average, and a compound carries its elements' errors in proportion.", "The formation energy is relative to fcc Ir, black As (not its usual form) and trigonal Se.", "The gap in r²SCAN is typically 20 to 30% too narrow, by our tests."], "values": {"formation_energy_eV_per_atom": -0.619, "energy_above_hull_meV_per_atom": 0, "cohesive_energy_eV_per_atom": 4.79, "band_gap_eV": 1.43, "gap_is_direct": false, "least_direct_gap_eV": 2.11, "density_g_per_cm3": 10.78, "volume_Å3_per_atom": 17.77, "magnetic_order": "none", "formation_energy_with_spin_orbit_eV_per_atom": -0.607, "band_gap_with_spin_orbit_eV": 1.39, "least_direct_gap_with_spin_orbit_eV": 1.97, "dimensions_of_bonding": 3, "is_polar": true, "nearest_neighbours_Å": {"As–Se": 2.45, "Ir–As": 2.45}, "neighbours": {"Ir": "3 As at 2.45 Å and 3 Se at 2.53 Å [IrAs₃Se₃ octahedron, angles 84 to 96°]", "As": "1 Se at 2.45 Å and 3 Ir at 2.45 Å", "Se": "1 As at 2.45 Å and 3 Ir at 2.53 Å"}, "lowest_mixture_of_other_formulas": [{"formula": "IrAs2", "space_group": "P2_1/c", "share_of_atoms": 0.5, "formation_energy_eV_per_atom": -0.555, "structure_is_from": "the Materials Project"}, {"formula": "IrSe2", "space_group": "Pnma", "share_of_atoms": 0.5, "formation_energy_eV_per_atom": -0.416, "structure_is_from": "the Materials Project"}], "energy_above_that_mixture_meV_per_atom": -133}, "measured": ["Measured on IrAsSe (pyrite type, Pa-3): density 10.97 g/cm³ (298 K, X-ray density).", "Measured on IrAsSe (pyrite-type derivative): density 10.97 g/cm³ (298 K, X-ray density)."], "structure": {"cell": {"a": 5.971, "b": 5.987, "c": 5.964}, "sites": [["Ir", "4a", 0.006, 0.2434, 0], ["As", "4a", 0.12, 0.1269, 0.3774], ["Se", "4a", 0.1161, 0.6353, 0.113]], "relaxed_in": "r²SCAN", "before_relaxation": {"source": "a calculated one from the Open Quantum Materials Database", "space_group": "Pca2_1", "cell": {"a": 6.003, "b": 6.016, "c": 5.996}, "sites": [["Ir", "4a", 0.0054, 0.2442, 0], ["As", "4a", 0.1211, 0.1263, 0.3766], ["Se", "4a", 0.1164, 0.6349, 0.1136]]}}, "notes_on_the_results": {"notes": ["Through its 3 Se, Ir shares corners with 6 Ir (Ir–Se–Ir 115 to 116°). That count leaves out As.", "Another structure of this formula, one from the Materials Project in space group P2_13, lies 8 meV per atom above the crystal.", "The relaxed crystal is itself among the listed phases, one from OQMD.", "No moments survive from a start with parallel spins.", "The band gap is indirect, from a point near k = (0.4, 0.4, 0) to Γ. The least direct gap lies at a point near k = (0.35, 0.32, 0.21). Here k is in the reciprocal axes of the conventional cell."]}, "run_times": {"relaxation_and_ground_state": ["The learned potential PET-MAD, first guess at the structure, which DFT may not use (12 atoms): 10 s on 4 vCPUs (AMD EPYC).", "Our DFT code, r²SCAN single point, 3 runs (12 atoms): from 13 s (36 k-points) to 25 s (54 k-points, spin-polarised) on 4 vCPUs (AMD EPYC), summing to 60 s.", "Our DFT code, r²SCAN relaxation (12 atoms, 54 k-points, 6 steps): 29 s on 4 vCPUs (AMD EPYC).", "Our DFT code, r²SCAN single point with band energies, 2 runs (12 atoms, 54 k-points): 12 s (bands at 84 k-points) and 14 s (bands at 96 k-points) on 16 vCPUs (AMD EPYC).", "Our DFT code, r²SCAN single point with band energies (12 atoms, 54 k-points, bands at 50 k-points): 25 s on 4 vCPUs (AMD EPYC).", "Our DFT code, r²SCAN+SOC single point with band energies (12 atoms, 36 k-points, bands at 16 k-points): 21 s on 16 vCPUs (AMD EPYC).", "Together these used 21 vCPU-minutes."]}}